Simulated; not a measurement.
{"formula": "FeV6Sb3O24", "space_group": "R3", "property": "band gap and magnetic moments under pressure", "method": {"name": "r²SCAN+U (U = 2.5 eV on Fe and 1 eV on V), from cells of slightly less and more volume with the shape and atoms relaxed, at 0 K", "program": "dft", "known_error": "In our tests of r²SCAN on nine mostly stiff crystals without moments, the gap's dE/d ln V was on average 1.0 eV from the measured one and its dE/dP 7 meV per GPa, though a soft crystal's error per GPa can be many times that, and those tests say nothing of a magnet's slopes."}, "notes": ["The slopes leave out spin–orbit coupling, which can change them.", "The remaining notes are on the crystal's structure and ground state.", "In our tests on oxides, the gap in r²SCAN with a U missed measured ones by 0.5 eV on average, and was about as often too wide as too narrow.", "r²SCAN+U can choose the wrong magnetic order, or give one to a crystal that really has none."], "caution": "Some of these results are doubtful; see the notes after them.", "structure": {"cell": {"a": 8.873, "c": 23.409}, "sites": [["Fe", "3a", 0, 0, -0.0039], ["V", "9b", 0.001, 0.2829, 0.1055], ["V", "9b", 0.0036, 0.718, 0.6042], ["Sb", "3a", 0, 0, 0.2095], ["Sb", "3a", 0, 0, 0.5006], ["Sb", "3a", 0, 0, 0.7141], ["O", "9b", -0.0162, 0.168, 0.7641], ["O", "9b", 0.0112, 0.1876, 0.0464], ["O", "9b", 0.0765, 0.8674, 0.2563], ["O", "9b", 0.0783, 0.8708, 0.5497], ["O", "9b", 0.1473, 0.6544, 0.6129], ["O", "9b", 0.1549, 0.6731, 0.3332], ["O", "9b", 0.2002, 0.4606, 0.8274], ["O", "9b", 0.206, 0.4585, 0.1197]], "relaxed_in": "r²SCAN+U (U = 2.5 eV on Fe and 1 eV on V)", "starting_structure": "a guess, made by putting other elements into another crystal's structure, and relaxing or resizing it with learned potentials"}, "values": {"gap_slope_with_pressure_meV_per_GPa": null, "gap_slope_with_log_volume_eV": null, "least_direct_gap_slope_with_log_volume_eV": -1.47, "log_moment_slope_with_log_volume": 0.0, "hydrostatic_bulk_modulus_GPa": 33.6}, "ground_state": {"method": "r²SCAN+U", "program": "dft", "energy_above_hull_meV_per_atom": 0, "band_gap_eV": 2.74, "band_gap_with_spin_orbit_eV": 2.74, "magnetic_order": "ferromagnetic", "kind_of_order_is_decided_in_this_method": false}, "notes_on_the_results": {"notes": ["With 2% less and more volume (steps of 0.02 in ln V), and the shape and atoms relaxed, in the same magnetic order, the pressure changes by +0.70 and −0.65 GPa, which is a bulk modulus of 33.6 GPa. Each 1% of volume changes a by 0.35% and c by 0.29%.", "The r²SCAN+U gap changes by −1 meV when squeezed and by −22 meV when stretched. Those make no single slope, as the top of the valence bands moves to another k-point when stretched. The squeezed side alone gives a dE/d ln V of 0.06 eV and the stretched side −1.08, and neither counts as a result.", "The least direct gap changes by +28 meV when squeezed and by −30 meV when stretched, so its dE/d ln V is −1.47 eV and its dE/dP is 43.6 meV per GPa.", "The integral of the spin density's size, which is 0.15 μB per atom, changes by 0.00% when squeezed and by 0.00% when stretched, so d ln m/d ln V is 0.00. The net moment doesn't change.", "The remaining notes are on the crystal's structure and ground state.", "The magnetic order is undecided, since the lowest states are too close to rank with confidence. The spins lie 8.9 Å or more apart and hardly couple, so they would be paramagnetic at all but the lowest temperatures.", "The gap depends on the order: in r²SCAN+U and on the same k-points, another state, with opposed spins and no net moment, has a gap that is 0.05 eV wider."]}, "run_times": {"this_property": ["r²SCAN+U relaxation in a fixed cell, 5 runs (34 atoms, 98 k-points, spin-polarised): from 55 s (1 step) to 2.8 min (7 steps) on 16 vCPUs (AMD EPYC), summing to 9.4 min.", "r²SCAN+U single point with band energies, 3 runs (34 atoms, 98 k-points, spin-polarised): from 52 s (bands at 33 k-points) to 67 s (bands at 32 k-points) on 16 vCPUs, summing to 3.0 min.", "Together these used 3.3 vCPU-hours."]}}